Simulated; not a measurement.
{"formula": "TbIr2Si2", "space_group": "P4/nmm", "property": "optical response and colour of a metal", "method": {"name": "r²SCAN", "program": "our DFT code", "known_error": "In our tests on 21 metals, its reflectance near 633 nm missed the measured one by 4 percentage points in the median, but by 19 to 28 in copper, TiN and AuAl₂, and in an earlier test by 38 in VN."}, "notes": ["The spectrum is that of independent particles, without local fields or spin–orbit coupling. The free electrons' damping isn't calculated, but taken as 0.1 eV. The transitions between bands are smeared by 0.1 eV, and their lifetimes, which would smooth peaks and dips, are left out.", "A reflectance is a flat surface's at normal incidence, and the colour is that of its mirror reflection in daylight. They and ε are means over polarisations. The film is free-standing and has that mean ε, and the sunlight is AM1.5G. The sphere is far smaller than the wavelength, and a value for a range is a mean over photon energy.", "The 4f electrons of Tb are held in the core, so every transition from or to them is missing.", "The lowest plasmon is taken as the first energy at which ε₁ rises through zero with an ε₂ under 2, or under 5 if that zero is sharp. The strongest peak of energy loss can lie far higher. Over 8 eV ε₁ often grazes zero, so the plasmon can be many eV wide, and another zero could have counted. Its energy hasn't been tested against measurement.", "The remaining notes are on the crystal's structure and ground state.", "Tb is calculated as trivalent, with its 4f electrons held in the core, so their moment and levels are left out. Its PAW file is pslibrary's, regenerated with an added f projector that was set by agreement with VASP.", "The ground state's values with spin–orbit coupling are our DFT code's without it, plus the changes that VASP finds in r²SCAN, since our DFT code can't add it with our PAW files that hold 4f electrons in the core."], "values": {"unscreened_plasma_energy_of_free_electrons_eV": 4.18, "least_unscreened_plasma_energy_over_polarisations_eV": 2.38, "polarisation_of_plasmon_and_onset": "across c", "lowest_plasmon_eV": 20.02, "interband_onset_eV": null, "reflectance_percent": {"450 nm": 45, "550 nm": 48, "633 nm": 54, "650 nm": 54}, "permittivity_at_633_nm": {"ε1": -1.2, "ε2": 17}, "interband_ε2": {"0.5 eV": 41, "0.75 eV": 32, "1 eV": 38, "1.25 eV": 27, "1.5 eV": 17, "2 eV": 16, "3 eV": 10, "5 eV": 8.9}, "plasmonic_quality_−ε1/ε2_at_633_nm": 0.07, "colour_CIELAB": {"L*": 76, "a*": 1, "b*": 5, "C*": 5}, "sunlight_absorbed_by_an_opaque_piece_percent": 45, "daylight_through_a_10_nm_film_percent": 30, "width_of_hyperbolic_range_eV": 0.0, "absorption_of_a_small_sphere_in_water_um2_per_um3": {"400 to 700 nm": 18, "700 to 1350 nm": 6.6}, "mean_interband_ε2_from_800_to_2500_nm": 31}, "structure": {"origin_choice": 2, "cell": {"a": 4.114, "c": 9.802}, "sites": [["Tb", "2c", 0.25, 0.25, 0.2543], ["Ir", "2a", 0.75, 0.25, 0], ["Ir", "2c", 0.25, 0.25, 0.6286], ["Si", "2b", 0.75, 0.25, 0.5], ["Si", "2c", 0.25, 0.25, 0.8696]], "relaxed_in": "r²SCAN", "starting_structure": "a calculated one from the Open Quantum Materials Database"}, "ground_state": {"method": "r²SCAN", "program": "our DFT code", "energy_above_hull_meV_per_atom": 29, "magnetic_order_without_4f_moments": "none"}, "notes_on_the_results": {"notes": ["The free electrons' plasma energy is 4.18 eV (4.8 across c and 2.4 along c). The plasmon is given for light polarised across c, where the crystal conducts best. That polarisation's ε₁ first rises through zero at 1.49 eV, but with an ε₂ of 14 that is too damped to count as a plasmon. The lowest zero that is sharp, or has little loss, is the plasmon at 20.02 eV.", "Up to 8 eV, the mean ε₂ of the transitions between bands has a local peak of 9.5 at 4.6 eV. For light polarised across c, the ε₂ of the transitions between bands is already over 1 at 0.3 eV, the lowest energy that is looked at, so no onset is given. A clear window, in which it stays under 1 just above the plasmon, is looked for only where the plasmon lies under 5 eV.", "At 633 nm, by axis, ε is 3.6 + 17i across c and −11 + 19i along c. Depending on the polarisation, it reflects 47% across c and 66% along c, a contrast of 19 points.", "The absorption of a small sphere of it in water has no strong, clear peak between 0.5 and 5 eV, but rises to 42 μm² per μm³ by 5 eV. The sphere's plasmon needs ε₁ near −3.5 and a small ε₂.", "From 1.50 eV to 2.57 eV, ε₁ is negative for one polarisation and positive for another, and that is the widest of several such stretches. But to count as hyperbolic it has to be larger in size than ε₂ in both, and no such range is 0.05 eV wide. Within that stretch it comes nearest at 2.24 eV, where ε is 4.8 + 16i across c and −4.3 + 12i along c.", "The remaining notes are on the crystal's structure and ground state.", "The crystal lies 29 meV per atom above another structure of this formula, a measured one (COD 1538571) in space group I4/mmm."]}, "run_times": {"this_property": ["Our DFT code, r²SCAN single point with independent-particle optics (10 atoms, 384 k-points, 192-point k-mesh for the optics, 136 bands, k·p interpolation between the k-points): 64 s on 4 vCPUs (AMD EPYC)."]}}